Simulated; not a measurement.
{"formula": "CaCuGa", "space_group": "Pnma", "property": "orbital make-up of the electronic states", "method": {"name": "r²SCAN, with Löwdin's projections of the states", "program": "our DFT code", "known_error": "In our tests on 61 crystals, our DFT code and VASP agreed within 0.05 eV on a centre and 1 point on a share nine times in ten, but another choice of orbitals often changes a share by 10 to 60% of itself, and typically moves a centre by 0.1 eV, or by 0.3 for an early metal's d and 0.7 for a metal's p."}, "notes": ["Our DFT code projects the states on free atoms' orbitals, made orthogonal by Löwdin's method, and our own script averages over energy, so counts and shares are approximate.", "A shell's centre is the mean energy of the middle 80% of its filled states, over all its element's atoms, and its marks are the means around their 10% and 90% points. Its count includes its share of the bonds, so a formally empty shell has one too.", "Energies are from the Fermi level, and states are counted down to −12 eV, or −17 for Ga 4s and Ga 4p. A shell may have gaps between its marks, so its centre is a mean and needn't be a level. Weight in a distant band can pull a mark far out, and the centre too.", "Densities of states are of both spins, and are converged to about 5%, except beside narrow peaks and in dips. Those at the Fermi level are averaged over about 0.1 eV, so beside a steep edge they take in its tail.", "The rest of the states lies in shells that aren't named, such as most elements' outer s, or in no orbital, as between the atoms. Most metals' empty p shells aren't projected on, so their neighbours' counts and shares take in part of that weight.", "The empty d shell of Ca is projected on for the shares, and not for the counts.", "The d shell of Ca is wide enough to take in part of the neighbours' states, so its weight at the Fermi level can be too high."], "structure": {"cell": {"a": 7.184, "b": 4.431, "c": 7.284}, "sites": [["Ca", "4c", 0.0102, 0.25, 0.1925], ["Cu", "4c", 0.3114, 0.25, 0.9078], ["Ga", "4c", 0.1763, 0.25, 0.5831]], "relaxed_in": "r²SCAN", "starting_structure": "a calculated one from the Open Quantum Materials Database"}, "values": {"filled_shells": {"Cu 3d": {"electrons_per_atom": 9.7, "centre_eV": -3.13, "lower_mark_eV": -3.6, "upper_mark_eV": -2.6}, "Ga 4s": {"electrons_per_atom": 1.5, "centre_eV": -6.17, "lower_mark_eV": -8.0, "upper_mark_eV": -1.9}, "Ga 4p": {"electrons_per_atom": 3.0, "centre_eV": -2.06, "lower_mark_eV": -4.6, "upper_mark_eV": -0.3}}, "states_at_the_fermi_level_per_eV_per_atom": 0.41, "mean_states_per_eV_per_atom_in_ranges_from_the_fermi_level": {"−1.5 to 0 eV": 0.47, "−0.3 to 0 eV": 0.47, "0 to 0.3 eV": 0.44, "0 to 1.5 eV": 0.39}, "shares_at_the_fermi_level_percent": {"Ga 4p": 51, "Ca 3d": 28, "Cu 3d": 7, "Ga 4s": 3, "the rest": 11}, "states_at_the_fermi_level_per_eV_per_atom_of_its_element": {"Ca 3d": 0.34, "Cu 3d": 0.092, "Ga 4s": 0.042, "Ga 4p": 0.62}}, "ground_state": {"method": "r²SCAN", "program": "our DFT code", "energy_above_hull_meV_per_atom": 0, "magnetic_order": "none"}, "notes_on_the_results": {"notes": ["Within 1.5 eV of the Fermi level the density of states, per eV and atom and averaged over about 0.1 eV, is highest (0.60) at −0.70 eV. It stays above half of that from −1.63 to +1.28 eV, which reaches beyond those 1.5 eV. Within 1.5 eV of the Fermi level it is lowest (0.21) at the upper end of that range."]}, "run_times": {"this_property": ["Our DFT code, r²SCAN single point with density of states, 2 runs (12 atoms, 200 k-points, 1,215-point k-mesh for the density of states): 27 to 30 s each on 16 vCPUs (AMD EPYC).", "Of these, the runs added for the analysis of the shells (methods run: r²SCAN) used 8.0 vCPU-minutes.", "Of these, the runs added for the analysis of the Fermi level (methods run: r²SCAN) used 7.2 vCPU-minutes.", "A calculation may also rest on runs that weren't added for it."]}}